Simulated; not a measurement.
{"formula": "Sc7Al", "space_group": "Fm-3m", "property": "plasma frequency and Fermi velocity", "method": {"name": "r²SCAN", "program": "The DFT code and BoltzTraP2 26.3.1", "known_error": "In our tests on 28 metals, its plasma frequencies missed the measured ones by 13% in the median and were mostly too high, most of all in the magnets Fe and FeSn, at 1.7 and 2.6 times the measured."}, "notes": ["BoltzTraP2 interpolated the bands from 104 irreducible k-points. The sums over the Fermi surface are at 300 K, without spin–orbit coupling. The plasma frequency is Drude's, unscreened. All electrons are taken to have one mean free path λ, which isn't calculated. Correlations that make electrons heavier are left out."], "values": {"plasma_frequency_eV": 2.49, "rms_fermi_velocity_1e5_m_per_s": 2.69, "resistivity_times_mean_free_path_1e-16_ohm_m2": 22.0}, "structure": {"cell": {"a": 9.093}, "sites": [["Sc", "4a", 0, 0, 0], ["Sc", "24d", 0, 0.25, 0.25], ["Al", "4b", 0.5, 0.5, 0.5]], "relaxed_in": "r²SCAN", "starting_structure": "a calculated one from the Alexandria database"}, "ground_state": {"method": "r²SCAN", "program": "dft", "energy_above_hull_meV_per_atom": 110, "magnetic_order": "none"}, "notes_on_the_results": {"notes": ["On their own k-mesh, these sums have 0.77 states per eV and atom at the Fermi level."]}, "run_times": {"this_property": ["r²SCAN single point with band energies, 3 runs (8 atoms, 6×6×6 k-mesh): from 14 s (bands at 20 k-points) to 18 s (bands at 104 k-points) on 4 vCPUs (Intel Xeon), summing to 50 s.", "r²SCAN single point with band energies, 2 runs (8 atoms, 6×6×6 k-mesh, bands at 320 k-points): 13 to 14 s each on 16 vCPUs (Intel Xeon).", "BoltzTraP2, band interpolation and Boltzmann transport, 3 runs (8 atoms, 10 bands): from 4 s (20 irreducible k-points) to 5 s (47 irreducible k-points) on 4 vCPUs (AMD EPYC), summing to 13 s.", "Together these used 11 vCPU-minutes."]}}